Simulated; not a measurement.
{"formula": "Co2Pd6Cu", "space_group": "P-6m2", "property": "electric field gradients and quadrupole couplings", "method": {"name": "r²SCAN", "program": "our DFT code", "known_error": "In our tests on 74 crystals, none a known magnet or with a U, 83 quadrupole couplings lay typically 10% from the measured ones, but small ones can be far off, and in four salts with nearly degenerate d orbitals Fe's Mössbauer splittings were mostly 1.6 to 3 times too large."}, "notes": ["The gradients are for atoms at rest. Vzz is the tensor's principal value of largest size. A coupling is the size of eQVzz/h, for the isotope's tabulated quadrupole moment Q (Stone, IAEA, INDC(NDS)-0833, 2021). A site's number counts its element's sites in the structure's order.", "The gradients are those of the magnetic state, whose order, uneven filling of the orbitals or slight distortion can give a site a gradient or an asymmetry that the structure's symmetry forbids. Where it makes a site's atoms differ, the largest is given. An NQR line leaves out the hyperfine field of that order, which would split it.", "The remaining notes are on the crystal's structure and ground state.", "r²SCAN puts the magnetic metals Cr, Fe and Co too low in energy beside many of their compounds, so one that has been made can seem unstable, most of all where that element is among its competing phases.", "r²SCAN can give a metal moments that are too large, or that the real one lacks, and can choose the wrong order."], "caution": "Some of these results are doubtful; see the notes after them.", "values": {"sites": {"Co": {"Vzz_1e21_V_per_m2": -0.76, "asymmetry": 0.0, "isotope": "59Co", "quadrupole_coupling_size_MHz": 7.71, "highest_NQR_line_MHz": 1.65}, "Pd1": {"Vzz_1e21_V_per_m2": -2.44, "asymmetry": 0.0, "isotope": "105Pd", "quadrupole_coupling_size_MHz": 39.0, "highest_NQR_line_MHz": 11.7}, "Pd2": {"Vzz_1e21_V_per_m2": 3.94, "asymmetry": 0.0, "isotope": "105Pd", "quadrupole_coupling_size_MHz": 62.9, "highest_NQR_line_MHz": 18.9}, "Pd3": {"Vzz_1e21_V_per_m2": 5.94, "asymmetry": 0.0, "isotope": "105Pd", "quadrupole_coupling_size_MHz": 94.8, "highest_NQR_line_MHz": 28.4}, "Cu": {"Vzz_1e21_V_per_m2": -1.56, "asymmetry": 0.0, "Vzz_axis": "along c", "isotope": "63Cu", "quadrupole_coupling_size_MHz": 8.29, "highest_NQR_line_MHz": 4.14}}}, "structure": {"cell": {"a": 2.703, "c": 19.969}, "sites": [["Co", "2g", 0, 0, 0.3284], ["Pd", "2g", 0, 0, 0.1058], ["Pd", "2h", "1/3", "2/3", 0.2245], ["Pd", "2h", "1/3", "2/3", 0.4323], ["Cu", "1c", "1/3", "2/3", 0]], "relaxed_in": "r²SCAN", "starting_structure": "a calculated one from the Alexandria database"}, "ground_state": {"method": "r²SCAN", "program": "our DFT code", "energy_above_hull_meV_per_atom": 74, "magnetic_order": "antiferromagnetic"}, "notes_on_the_results": {"notes": ["By Löwdin's projections, Cu's d orbitals hold 9.80 electrons, and dxy + dx²−y² − (dxz + dyz)/2 − dz² is +0.02, with z along the axis of Vzz. These counts move charge from anions to cations, so they compare only between sites with like neighbours, and to about 0.03 electron. A positive imbalance makes Vzz more positive, but uneven p orbitals, which aren't counted, often outweigh it.", "The gradient at Pd1, Pd2 and Pd3 is what is left of large parts that cancel. In our repeats of gradients over 0.3 × 10²¹ V/m² that passed our other checks, our DFT code's and VASP's sizes differed by over a quarter at 3 of 36 sites of Pd and 12 of 55 of Pt.", "At Co, Pd1, Pd2 and Pd3, a coarser mesh of k-points may change the gradient by up to a quarter, or by 0.04 × 10²¹ V/m² where it is small."]}, "run_times": {"this_property": ["Our DFT code, r²SCAN single point with electric field gradients, 2 runs (9 atoms, spin-polarised): 2.3 min (2,116 k-points) and 6.7 min (4,500 k-points) on 16 vCPUs (Intel Xeon).", "Our DFT code, r²SCAN single point (9 atoms, 1,296 k-points, spin-polarised): 2.1 min on 16 vCPUs (Intel Xeon).", "Together these used 2.9 vCPU-hours."]}}